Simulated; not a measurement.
{"formula": "Pb2SiS4", "space_group": "P2_1/c", "property": "effective masses", "method": {"name": "r²SCAN without spin–orbit coupling or phonons, as the bare bands' conductivity masses, averaged over each edge's carriers at 300 K", "program": "The DFT code and BoltzTraP2 26.3.1", "known_error": "Without spin–orbit coupling, masses in compounds of Tl, Pb, Bi, Po or At can be far off, and in our tests on two lead chalcogenides were about four times the measured ones or more."}, "notes": ["A carrier's mass is the harmonic mean over directions.", "The distance to the next band is the least at one k-point, among the states within 0.1 eV of the edge.", "Spin–orbit coupling on its heavy atoms can change the masses markedly.", "Coordinates of k are in the reciprocal axes of the conventional cell.", "The remaining notes are on the crystal's structure and ground state.", "The gap in r²SCAN is typically 20 to 30% too narrow, by our tests.", "With spin–orbit coupling a gap in r²SCAN is usually too narrow, so it needn't be nearer the real one than the gap without."], "caution": "The crystal's structure or ground state is in some doubt; see the notes after the results.", "structure": {"cell": {"a": 6.637, "b": 6.823, "c": 16.862, "beta": 108.56}, "sites": [["Pb", "4e", 0.2436, 0.2949, 0.0215], ["Pb", "4e", 0.2641, 0.1739, 0.7897], ["Si", "4e", 0.2103, 0.7419, 0.3977], ["S", "4e", -0.0056, 0.489, 0.1396], ["S", "4e", -0.0153, 0.5099, 0.6243], ["S", "4e", 0.3807, 0.7221, 0.0273], ["S", "4e", 0.42, 0.7161, 0.3251]], "relaxed_in": "r²SCAN", "starting_structure": "a measured one from the Crystallography Open Database"}, "values": {"electron_mass_mₑ": 0.65, "electron_masses_by_direction_mₑ": {"at 21° from [101]": 0.35, "along b": 0.64, "at 26° from a": 6.2}, "electron_density_of_states_mass_mₑ": 1.7, "effective_density_of_conduction_states_at_300_K_per_cm3": 5.7e+19, "conduction_bottom_at": "zone-boundary point k = (0.5, 0, 0)", "distance_to_the_next_conduction_band_eV": 0.0, "hole_mass_mₑ": 2.4, "hole_masses_by_direction_mₑ": {"at 19° from the normal to the ab plane": 1.9, "along b": 2.5, "at 19° from a": 3.0}, "hole_density_of_states_mass_mₑ": 4.5, "effective_density_of_valence_states_at_300_K_per_cm3": 2.4e+20, "valence_top_at": "near k = (0.33, 0, −0.33)", "distance_to_the_next_valence_band_eV": 0.0}, "ground_state": {"method": "r²SCAN", "program": "dft", "energy_above_hull_meV_per_atom": 5, "magnetic_order": "none"}, "notes_on_the_results": {"notes": ["The remaining notes are on the crystal's structure and ground state.", "Its volume ends 6% larger than in the measured structure from which it began, which is beyond the usual error.", "The crystal lies 5 meV per atom above another structure of this formula, one built by analogy with a form of Pb₂SiSe₄, in space group P2_1/c too but with its atoms arranged differently."]}, "run_times": {"this_property": ["r²SCAN single point with band energies, 6 runs (28 atoms, 18 k-points): from 14 s (bands at 26 k-points) to 70 s (bands at 262 k-points) on 16 vCPUs (AMD EPYC), summing to 5.2 min.", "r²SCAN single point with band energies (28 atoms, 18 k-points, bands at 1 k-point): 19 s on 4 vCPUs (AMD EPYC).", "BoltzTraP2, band interpolation and Boltzmann transport (28 atoms, 12 bands, 694 irreducible k-points): 19 s on 4 vCPUs (Intel Xeon).", "Together these used 85 vCPU-minutes."]}}